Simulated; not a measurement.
{"formula": "NaYPuCl6", "space_group": "P-31c", "property": "relaxed structure and formation energy", "method": {"name": "r²SCAN+U (U = 1 eV on Pu)", "program": "dft", "known_error": "On 18 oxides and halides of Np and Pu in our tests, each left out of the fit of its elements' energies, it missed measured formation enthalpies by 0.04 eV per atom on average, but, partly against estimated enthalpies, it put some halides 0.05 to 0.27 too low."}, "notes": ["A learned potential took the relaxation's first steps, and DFT finished it. No distortion of lower symmetry was looked for, except any that an order of spins or orbitals brings, so the crystal may be unstable against one.", "The values with spin–orbit coupling rest on a further run, with no atom moved and the spins started along c. All the others leave it out.", "The hull is built from a list of measured and predicted phases of these elements, in the same method. Most of those were relaxed by a learned potential and then loosely by DFT, which in a few left the potential's cell as it was.", "The energies of the metals with a U, and of O₂, F₂ and Cl₂, each have a shift that is fitted to measured formation enthalpies.", "The density takes Pu's mass number as 244.", "Through its 6 Cl, Na shares edges with 3 Y, and corners with 6 Pu. Through its 6 Cl, Y shares edges with 3 Na, and corners with 6 Pu. Through its 6 Cl, Pu shares corners with 6 Na and 6 Y.", "The formation energy is relative to bcc Na, hcp Y (ferromagnetic in r²SCAN, unlike the real metal; the moments lower that metal by about 40 meV per Y atom), Pu's fitted energy and Cl₂'s fitted energy.", "Our list of phases has no other structure of this formula, so none was compared.", "The moments on plutonium are the spins alone, without the orbital moment, which opposes the spin and is usually as large or larger. The real moments on plutonium, and their order, may be quite different, or they may vanish. With five 5f electrons plutonium's real moment is about 1 μB at most, and with six it is zero, so a larger spin here doesn't mean a larger real moment.", "Plutonium has no stable isotope, so this crystal is radioactive.", "Its two gaps alone don't show whether spin–orbit coupling has inverted the bands.", "The formation energy isn't corrected for spin–orbit coupling.", "In our tests on NpO₂ and PuO₂, the gap in r²SCAN+U was 0.9 to 1.4 eV too narrow (against the measured gaps in McCleskey et al., J. Appl. Phys. 113, 013515, 2013).", "With spin–orbit coupling a gap in r²SCAN+U is usually too narrow, unless the bands are inverted, so it needn't be nearer the real one than the gap without.", "r²SCAN+U can choose the wrong magnetic order, or give one to a crystal that really has none."], "caution": "Some of these results are doubtful; see the notes after them.", "values": {"formation_energy_eV_per_atom": -2.381, "energy_above_hull_meV_per_atom": 21, "band_gap_eV": 0.78, "gap_is_direct": true, "least_direct_gap_eV": 0.78, "density_g_per_cm3": 3.65, "volume_Å3_per_atom": 28.76, "magnetic_order": "ferromagnetic", "kind_of_order_is_decided_in_this_method": false, "net_moment_μB_per_formula_unit": 6.0, "band_gap_with_spin_orbit_eV": 0.42, "dimensions_of_bonding": 3, "is_polar": false, "nearest_neighbours_Å": {"Y–Cl": 2.65, "Na–Cl": 2.78, "Pu–Cl": 2.9}, "neighbours": {"Na": "6 Cl at 2.78 Å [NaCl₆ octahedron, angles 82 to 94°]", "Y": "6 Cl at 2.65 Å [YCl₆ octahedron]", "Pu": "6 Cl at 2.90 Å [PuCl₆ octahedron]", "Cl": "1 Y at 2.65 Å, 1 Na at 2.78 Å and 1 Pu at 2.90 Å"}, "lowest_mixture_of_other_formulas": [{"formula": "NaPu2Cl6", "space_group": "P-3", "share_of_atoms": 0.5, "formation_energy_eV_per_atom": -2.39, "structure_is_from": "our own calculations"}, {"formula": "YCl3", "space_group": "C2/m", "share_of_atoms": 0.222, "formation_energy_eV_per_atom": -2.609, "structure_is_from": "the Materials Project"}, {"formula": "Na3YCl6", "space_group": "R3", "share_of_atoms": 0.185, "formation_energy_eV_per_atom": -2.308, "structure_is_by_analogy": true}, {"formula": "Y2Cl3", "space_group": "C2/m", "share_of_atoms": 0.093, "formation_energy_eV_per_atom": -2.158, "structure_is_from": "the Materials Project"}], "energy_above_that_mixture_meV_per_atom": 21}, "structure": {"cell": {"a": 6.948, "c": 12.38}, "sites": [["Na", "2c", "1/3", "2/3", 0.25], ["Y", "2d", "2/3", "1/3", 0.25], ["Pu", "2b", 0, 0, 0], ["Cl", "12i", 0.0149, 0.3558, 0.6292]], "relaxed_in": "r²SCAN+U (U = 1 eV on Pu)", "before_relaxation": {"source": "a calculated one from the Alexandria database", "space_group": "P-31c", "cell": {"a": 6.975, "c": 12.461}, "sites": [["Na", "2c", "1/3", "2/3", 0.25], ["Y", "2d", "2/3", "1/3", 0.25], ["Pu", "2b", 0, 0, 0], ["Cl", "12i", 0.0174, 0.3499, 0.629]]}}, "notes_on_the_results": {"notes": ["The Na₃YCl₆ in the mixture lies 8 meV per atom below a measured form, which is in space group P2_1/c (COD 2203822).", "The magnetic order is undecided, since the lowest states are too close to rank with confidence.", "The gap depends on the order: in r²SCAN+U and on the same k-points, another state, with opposed spins and no net moment, has a gap that is 0.07 eV wider.", "Occupations of the f shells' natural orbitals, out of 1 for each spin, with U = 1 eV on Pu: Pu, majority 1.00, 0.99 × 3, 0.98 × 2, 0.02 and minority 0.02, 0.01 × 5, 0.00. These 5f orbitals are found without spin–orbit coupling, which would mix them, so the real states are combinations of them.", "The electrons with a U may settle in several states, and this is the lowest that a search found in this cell.", "The band gap is direct, at M. Both edges of the gap belong to the majority spin."]}, "run_times": {"relaxation_and_ground_state": ["The learned potential PET-OMat, first guess at the structure, which DFT may not use (18 atoms): 8 s on 4 vCPUs (AMD EPYC).", "r²SCAN+U single point, 6 runs (18 atoms, spin-polarised): from 20 s (12 k-points, light settings) to 2.0 min (32 k-points) on 4 vCPUs (Intel Xeon), summing to 5.3 min.", "r²SCAN+U single point, 8 runs (spin-polarised): from 35 s (36 atoms, 16 k-points, light settings) to 3.4 min (36 atoms, 48 k-points) on 16 vCPUs (Intel Xeon), summing to 11 min.", "r²SCAN+U search for the lowest filling of the orbitals, 2 runs (18 atoms, 12 k-points, spin-polarised, light settings): 42 to 59 s each on 4 vCPUs (Intel Xeon).", "r²SCAN+U relaxation (18 atoms, 48 k-points, spin-polarised, 5 steps): 2.1 min on 16 vCPUs (Intel Xeon).", "r²SCAN+U single point with band energies, 3 runs (18 atoms, spin-polarised): from 33 s (32 k-points, bands at 10 k-points) to 79 s (96 k-points, bands at 51 k-points) on 16 vCPUs (Intel Xeon), summing to 2.8 min.", "r²SCAN+U+SOC single point with band energies, 2 runs (18 atoms, 32 k-points): 5.3 min (bands at 10 k-points) and 17 min (with a search for the band edges over many further k-points) on 16 vCPUs (Intel Xeon).", "Together these used 10 vCPU-hours."]}}